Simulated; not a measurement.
{"material": "amorphous Sn₆₅In₃₅ oxide", "nominal_atomic_percent": {"In": 12.39, "O": 64.6, "Sn": 23.01}, "how_its_cells_were_made": "The learned potential PET-MAD-S 1.6 cooled 6 melts of about 98 atoms (starting temperature 3500 to 3900 K) at 77 to 86 K/ps, with its pressure corrected to DFT's, to 45% of their starting temperature, and then to 300 K in a few ps. VASP, in r²SCAN+rVV10 without spin, then relaxed each glass's atoms and volume at 0 K. Springs kept the hot anions from pairing. So fast a quench leaves more disorder than a real glass has, and the composition may really crystallise or unmix.", "cell": "Number 1 of 6. One cell's values scatter about the glass's.", "atoms_in_the_cell": {"In": 12, "O": 64, "Sn": 23}, "structure": {"method": "A learned potential's quench, last relaxed in r²SCAN+rVV10 by our DFT code.", "cubic_cell_side_angstrom": 10.786, "positions_angstrom": {"In": [[9.55, 3.6, 9.28], [9.91, 4.2, 2.6], [2.47, 3.08, 2.56], [7.02, 0.06, 5.12], [0.38, 0.71, 1.75], [1.32, 0.91, 9.0], [6.06, 8.32, 10.48], [3.85, 6.03, 1.01], [4.91, 2.81, 10.38], [9.56, 0.68, 6.97], [4.12, 10.54, 7.63], [9.65, 6.13, 6.01]], "O": [[0.67, 2.72, 9.65], [5.1, 6.36, 7.49], [3.53, 1.31, 6.3], [2.92, 1.02, 3.28], [2.2, 4.14, 7.79], [8.68, 1.85, 8.47], [6.7, 0.71, 2.18], [6.73, 4.99, 4.34], [8.58, 1.51, 5.4], [3.18, 3.87, 0.43], [2.89, 8.17, 3.22], [1.46, 2.73, 4.66], [3.76, 8.64, 10.68], [3.45, 1.19, 9.22], [1.93, 7.07, 0.85], [9.18, 0.75, 1.14], [5.38, 10.13, 9.47], [5.26, 6.26, 2.61], [0.5, 10.71, 3.65], [8.32, 5.76, 2.16], [1.97, 9.73, 8.4], [7.78, 4.8, 9.28], [8.37, 10.03, 3.72], [6.01, 0.87, 7.42], [10.19, 7.58, 7.49], [0.59, 7.75, 4.96], [6.01, 1.98, 4.76], [6.27, 3.77, 0.94], [7.59, 9.65, 6.68], [10.48, 9.92, 5.95], [3.63, 6.6, 5.13], [6.07, 7.82, 4.76], [2.22, 7.32, 7.65], [5.73, 6.3, 10.7], [4.2, 4.17, 5.81], [8.33, 2.87, 2.99], [8.82, 6.98, 10.7], [8.83, 7.4, 4.45], [4.73, 8.86, 6.67], [6.94, 3.5, 6.66], [3.1, 5.98, 9.59], [9.65, 4.31, 4.82], [6.72, 1.67, 10.3], [0.16, 5.33, 10.36], [1.65, 0.1, 0.22], [0.22, 8.26, 10.07], [7.18, 7.88, 8.7], [8.95, 3.71, 0.55], [9.34, 10.21, 8.67], [0.58, 2.79, 1.93], [6.84, 8.33, 1.87], [5.15, 10.3, 4.15], [0.77, 1.52, 6.92], [4.52, 3.19, 3.0], [10.13, 4.41, 7.41], [2.89, 5.14, 2.94], [5.04, 3.63, 8.43], [2.48, 9.72, 5.67], [4.33, 1.28, 1.09], [7.75, 9.66, 10.53], [7.66, 6.23, 6.7], [9.98, 8.74, 2.0], [1.4, 5.42, 5.62], [0.24, 6.0, 2.67]], "Sn": [[7.83, 3.29, 4.86], [7.47, 5.34, 0.4], [10.65, 7.0, 0.91], [3.67, 10.64, 10.73], [5.11, 2.52, 6.63], [10.06, 9.06, 4.09], [1.81, 4.39, 9.81], [6.55, 7.93, 6.76], [7.34, 0.33, 8.99], [1.89, 0.77, 5.01], [1.03, 8.69, 6.77], [2.16, 7.81, 9.7], [9.15, 8.26, 9.11], [4.13, 8.64, 4.69], [4.74, 4.93, 4.01], [3.24, 5.69, 6.95], [4.94, 1.22, 3.09], [7.16, 6.89, 3.35], [6.5, 5.02, 7.86], [1.83, 6.56, 3.88], [0.76, 3.61, 6.29], [7.68, 2.23, 1.21], [8.11, 9.89, 1.74]]}}, "density": {"method": "The volume that VASP's r²SCAN+rVV10 gave after the learned potential's quench.", "known_error": "It was 4% from the measured density (root mean square) in 45 oxide glasses and dense films.", "g_per_cm3": 6.79}, "thermal_conductivity": {"method": "Calculated by the harmonic theory of Allen and Feldman, in r²SCAN+rVV10 without spin, by our plane-wave PAW DFT code. That relaxed the cell's atoms again at its volume, to 0.003 eV/Å, and found its force constants by perturbation theory, at 500 eV and Γ. They were interpolated to 4×4×4 wavevectors, with the long-ranged forces of the Born charges. A mode's diffusivity sums its couplings to the others by the heat flux, and we gave that sum's delta function a Gaussian's standard deviation of 1.1 meV, which is four spacings of the lower half of the modes. The modes have Bose–Einstein statistics, and the structure is frozen at every temperature. Anharmonicity, the long free paths of sound waves, any electrons' heat and a film's interfaces are left out.", "known_error": "It usually reads low, and it failed its check on films. For about 55 bulk oxide glasses at room temperature, it gave a median 0.8 of the measured value, and 0.65 to 1.1 for eight in ten. About a quarter of those were measured as diffusivities, which we multiplied by our own heat capacities. For 19 oxide and nitride films the median was 0.8 too, but that range was 0.5 to 1.6, and it predicted the changes between one laboratory's films no better than assuming none. In–Zn and In–Ga–Zn oxides read 0.45 to 0.75, and no oxide of Hf or Zr could be checked. Other temperatures are nearly unchecked, and the cold values can be much lower still, as Si₃N₄'s was at 100 K.", "at_300_k_w_per_m_k": 0.856, "along_x_y_and_z_at_300_k_w_per_m_k": [0.832, 0.902, 0.833], "by_temperature_w_per_m_k": {"100 K": 0.461, "150 K": 0.616, "200 K": 0.725, "250 K": 0.802, "300 K": 0.856, "400 K": 0.922, "500 K": 0.958, "600 K": 0.98}}, "dielectric_response": {"method": "Perturbation theory in r²SCAN+rVV10 by our DFT code, on a shifted 2×2×2 mesh, with the ions' part from the harmonic modes at Γ. One soft mode can dominate that part in a cell.", "known_error": "These weren't themselves checked against measurements. In 356 oxide cells both constants were a median 2% above those of a method in VASP, whose static constant erred by about 25% against measured oxides. That one was 1.6 to 1.8 times too high for five of nine films with much La or Zr, and only 0.4 to 0.6 of the four highest measured constants, those of Nb₂O₅, SrTa₂O₆, LaLuO₃ and a bismuth borate.", "electronic_dielectric_constant": 4.44, "static_dielectric_constant": 16.1, "mean_born_charges_e": {"In": 3.39, "O": -2.12, "Sn": 4.14}}, "run_times": ["r²SCAN+rVV10 relaxation, perturbation theory with a field and Allen–Feldman sums in our DFT code (99 atoms): 647 s on 16 vCPUs (AMD EPYC)."]}